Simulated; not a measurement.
{"material": "amorphous Y₂O₃", "defect": "Au in place of Y", "method": "These results are calculated by density functional theory, in the hybrid HSE06 unless a key names another functional. The film is modelled by 6 periodic cells, with no surface, which were chosen from 12 for a low energy and a wide gap. First the learned potential PET-MAD-S 1.6 quenched them from the melt at about 600 K/ps, with springs to keep hot anions from pairing. r²SCAN then aged each by keeping whichever of over 100 local disturbances lowered it, and r²SCAN+rVV10 relaxed it to zero stress. Plain r²SCAN then relaxed its atoms once more. Each site is a random Y atom of a cell. The film only relaxes about the defect, and isn't melted or annealed with it, so an impurity that was there during growth may be bonded otherwise. Our plane-wave PAW DFT code relaxed each charge at fixed volume and spin, first in r²SCAN (500 eV) from distorted starts and from the neighbouring charges' structures, and then in HSE06 (450 eV) from the best of those, at the k-point (¼, ¼, ¼), with Γ too for the band edges. Spin–orbit coupling and zero-point motion are left out. Charged cells have Kumagai and Oba's correction, and vertical levels that of Gake et al., both in our own code, with the film's dielectric constants from perturbation theory in r²SCAN, at Γ in one to three of its cells.", "known_error": "In our tests, mostly on vacancies, H and main-group guests in oxides and nitrides, a site's thermodynamic level in HSE06 moved by 0.05 eV in VASP at the same structures (root mean square), by 0.2 in a cell four times as large, and by 0.2 with 60% more starts, which moved a mean of six sites by 0.1. Most hardly moved, and a few by 1 eV or more. Those starts moved HSE06's vertical levels by 0.4 eV, and formation energies in both HSE06 and r²SCAN by 0.2, apart from two sites in Si₃N₄. Where we compared them, HSE06's gaps of such cells lay from about 1.5 eV under measured ones (SiO₂ and AlN) to about 1 over (Nb₂O₅), so whether a level near an edge is in a real film's gap isn't settled.", "check_against_measurements": "In HSE06, eleven vertical levels in amorphous oxides were 0.9 eV from measured absorption, photoemission and detrapping energies (root mean square), which misses our bar of 0.6, though an absorption also has the attraction that these leave out. The error in a change was 1.2 eV, against 2.1 for predicting none. HSE06's thermodynamic levels in two silicate glasses failed against redox potentials in melts: under 80% of pairs were in order, and changes were worse than predicting none. A melt compensates each charge and these cells don't, and the errors follow the defect's charge, by about 1 eV for each unit.", "definitions": "A level is the Fermi level at which two relaxed charges are equal in energy, whatever barrier lies between them. A vertical level keeps the atoms of its first charge, and has no attraction between electron and hole. Each method's edges are its own highest filled and lowest empty levels of the same cell with nothing added. They can be tail states, and they and the film's own traps can lie on the miscoordinated atoms that a fast quench leaves. U is the level at which a charge gains an electron less that at which it loses one. It is given only at sites where every carrier is on or beside the defect, and the spin on the Au changes in both steps with no bond between anions made or broken, so its mean needn't be the difference of the mean levels. A carrier counts as spread if under about half of it lies in a sphere of 15 atoms' volume. So small a cell can't hold a shallow, hydrogen-like state. A state with no unpaired electron is spin-restricted. Each method has its own state of each charge, which is the lowest that it found, except that one with a spread carrier has to be 0.7 eV lower to count, and one with a carrier trapped elsewhere 0.5 eV. Charges that weren't tried can be lower, as the film itself can trap further carriers. A bond is any contact within 0.45 Å of the covalent radii's sum that no third atom bridges at over 80°. Formation energies have the Fermi level at the method's own valence edge, and exchange atoms with fcc Au and hcp Y. They leave out what the glass itself gained, where undoing the defect shows a gain. If the Au held all the change, its formal valence would be the charge plus 3. An atom's spin or share is that in its Voronoi cell.", "charges_tried": ["+1", "0", "−1", "−2"], "site": "2 of 6", "place_angstrom": [2.63, 3.6, 3.69], "bonds_of_the_Y_that_was_there_in_r2scan": "O at 2.20, O at 2.20, O at 2.29, O at 2.29, O at 2.33, O at 2.46 Å", "the_host_cells_atoms_by_number_of_bonds_in_r2scan": {"O": {"3": 4, "4": 47, "5": 11, "6": 1}, "Y": {"5": 3, "6": 27, "7": 12}}, "structure_before_relaxing_made_from_the_r2scan_host": {"lattice_angstrom": [[11.455, 0.092, 0.089], [0.092, 11.572, -0.126], [0.09, -0.124, 11.455]], "positions_angstrom": {"O1": [4.15, 7.59, 1.45], "O2": [3.32, 0.15, 6.39], "O3": [8.5, 4.75, 6.51], "O4": [3.83, 10.41, 1.2], "O5": [8.92, -0.12, 9.25], "O6": [6.04, 8.79, 7.03], "O7": [9.26, 0.54, 0.74], "O8": [3.21, 8.21, 4.24], "O9": [7.37, 13.41, 3.68], "O10": [1.26, 9.61, 11.35], "O11": [6.5, 11.57, 6.21], "O12": [5.16, 11.05, 3.72], "O13": [8.3, 5.73, 9.24], "O14": [3.01, 2.7, 5.67], "O15": [9.29, 10.28, 6.3], "O16": [1.17, 6.9, 1.52], "O17": [6.45, 7.54, 3.89], "O18": [9.6, 9.3, 11.13], "O19": [0.4, 8.62, 5.49], "O20": [8.01, 2.88, 9.54], "O21": [9.29, 7.41, 6.0], "O22": [3.98, 9.68, 9.86], "O23": [5.86, 2.96, 6.08], "O24": [5.26, 3.22, 8.71], "O25": [3.63, 4.9, 2.21], "O26": [6.92, 2.19, 1.05], "O27": [11.32, 3.53, 6.54], "O28": [2.97, 9.13, 7.36], "O29": [8.6, 8.38, 8.49], "O30": [8.04, 9.95, 3.77], "O31": [5.69, 5.8, 7.68], "O32": [11.65, 6.33, 7.05], "O33": [6.07, 7.44, 9.97], "O34": [3.59, 5.32, 4.93], "O35": [9.76, 6.69, 3.42], "O36": [2.46, 3.6, 8.33], "O37": [0.7, 0.8, 0.2], "O38": [7.3, 8.3, 1.05], "O39": [4.67, 4.47, 11.12], "O40": [4.44, 2.32, 3.11], "O41": [-0.59, 4.27, 9.55], "O42": [10.25, 3.59, 0.99], "O43": [6.17, 0.18, 9.04], "O44": [7.22, 5.12, 11.94], "O45": [0.8, 5.19, 4.1], "O46": [1.7, 10.59, 3.31], "O47": [2.89, 6.92, 9.91], "O48": [2.9, 0.8, 9.14], "O49": [0.15, 7.43, 9.55], "O50": [6.61, 10.89, 0.46], "O51": [6.46, 4.93, 3.2], "O52": [9.55, 3.8, 3.85], "O53": [9.9, 0.8, 3.59], "O54": [0.5, 0.48, 5.97], "O55": [8.9, 1.73, 6.65], "O56": [0.16, 10.06, 8.44], "O57": [1.88, 4.11, 11.0], "O58": [9.65, 6.49, 0.62], "O59": [10.59, 9.57, 2.28], "O60": [4.03, 1.57, 0.29], "O61": [0.95, 2.18, 3.07], "O62": [2.92, 6.2, 7.37], "O63": [-0.2, 1.56, 8.88], "Y64": [9.75, 3.48, 7.99], "Y65": [6.03, 9.42, 4.78], "Y66": [4.6, 6.49, 3.45], "Y67": [7.4, 3.78, 4.8], "Y68": [0.33, 2.67, 10.79], "Y69": [7.76, 6.56, 2.3], "Y70": [6.23, 4.97, 9.73], "Y71": [1.9, -1.37, 5.56], "Y72": [1.86, 8.81, 9.34], "Y73": [5.47, 3.79, 1.54], "Y74": [1.27, 5.49, 8.82], "Y75": [7.63, 10.21, 7.83], "Y76": [5.14, 0.53, 1.92], "Y77": [10.67, 8.26, 7.6], "Y78": [8.28, 7.58, 10.51], "Y79": [7.5, 0.82, 10.76], "Y80": [4.35, 10.89, 8.0], "Y81": [6.79, 1.95, 7.79], "Y82": [10.51, 11.75, 7.42], "Y83": [4.1, 4.32, 6.89], "Y84": [-0.35, 5.28, 2.22], "Y85": [9.95, 8.81, 4.38], "Y86": [8.99, 4.65, -0.48], "Y87": [1.83, 1.78, 7.3], "Y88": [1.93, 6.74, 5.53], "Y89": [11.24, 8.05, 11.92], "Y90": [11.06, 2.31, 4.8], "Y91": [4.47, 7.55, 8.27], "Y92": [2.95, 5.94, 0.39], "Y93": [11.67, 0.2, 2.39], "Y94": [2.51, 8.91, 2.22], "Y95": [10.78, 11.05, 10.46], "Y96": [3.64, 2.83, 10.08], "Y97": [8.29, 11.86, 4.87], "Y98": [7.64, 6.74, 7.28], "Y99": [5.28, 8.99, 0.15], "Y100": [8.83, 2.24, 2.2], "Y101": [10.34, 5.51, 5.44], "Y102": [4.73, 1.3, 5.06], "Y103": [2.81, -0.21, 11.18], "Y104": [8.48, 10.14, 1.53], "Au105": [2.63, 3.6, 3.69]}}, "gap_in_hse06_ev": 5.22, "gap_in_r2scan_ev": 4.22, "levels": [{"charges": "+1/0", "above_valence_edge_in_hse06_ev": 1.02, "below_conduction_edge_in_hse06_ev": 4.2, "above_valence_edge_in_r2scan_ev": 0.49}, {"charges": "0/−1", "above_valence_edge_in_hse06_ev": 2.57, "below_conduction_edge_in_hse06_ev": 2.65, "above_valence_edge_in_r2scan_ev": 1.83}, {"charges": "−1/−2", "above_valence_edge_in_hse06_ev": 1.67, "below_conduction_edge_in_hse06_ev": 3.55, "above_valence_edge_in_r2scan_ev": 0.98}, {"charges": "0/−2", "above_valence_edge_in_hse06_ev": 2.12, "below_conduction_edge_in_hse06_ev": 3.1, "above_valence_edge_in_r2scan_ev": 1.4}], "vertical_levels": [{"from_charge": "+1", "to_charge": "0", "above_valence_edge_in_hse06_ev": 2.44, "below_conduction_edge_in_hse06_ev": 2.78}, {"from_charge": "0", "to_charge": "−1", "above_valence_edge_in_hse06_ev": 4.37, "below_conduction_edge_in_hse06_ev": 0.85}, {"from_charge": "−1", "to_charge": "0", "above_valence_edge_in_hse06_ev": 0.4, "below_conduction_edge_in_hse06_ev": 4.82}, {"from_charge": "−1", "to_charge": "−2", "above_valence_edge_in_hse06_ev": 3.36, "below_conduction_edge_in_hse06_ev": 1.86}], "u_by_charge_in_hse06_ev": {"0": 1.55, "−1": -0.9}, "states_in_hse06": [{"charge": "+1", "unpaired_electrons": 1, "carriers": "on or beside the defect", "lowest_of_the_charges_tried_at_fermi_levels": "below 1.02 eV", "formation_energy_in_r2scan_ev": 9.45, "correction_included_in_hse06_ev": 0.11, "bonds_of_the_added_Au": "O at 1.99, O at 2.01, O at 2.03, O at 2.04, O at 2.38 Å", "atoms_with_most_spin": [{"atom": "O40", "spin": 0.38, "from_the_added_atom_angstrom": 2.4, "bonds": "Y at 2.22, Y at 2.32, Y at 2.34, Au at 2.38 Å"}, {"atom": "Au105", "spin": 0.34}, {"atom": "O45", "spin": 0.17, "from_the_added_atom_angstrom": 2.5, "bonds": "Y at 2.19, Y at 2.20, Y at 2.25 Å"}], "other_minima": [{"uncorrected_energy_over_this_in_hse06_ev": 0.26, "unpaired_electrons": 1, "carriers": "some trapped elsewhere in the film"}, {"uncorrected_energy_over_this_in_hse06_ev": 0.47, "unpaired_electrons": 1}], "unpaired_electrons_tried_in_either_method": [1, 3], "starts": {"HSE06": 3, "r²SCAN": 21}, "largest_force_ev_per_angstrom": 0.01, "relaxed_positions_of_atoms_that_moved_over_0.15_angstrom": {"O9": [7.57, 13.46, 3.71], "O14": [2.51, 2.62, 5.29], "O34": [3.82, 5.19, 4.92], "O40": [4.56, 2.4, 3.12], "O45": [0.85, 5.41, 4.26], "O52": [9.79, 3.81, 3.82], "O53": [10.2, 0.94, 3.59], "O55": [8.82, 1.65, 6.82], "O61": [1.22, 3.09, 2.74], "Y65": [6.12, 9.54, 4.76], "Y84": [-0.16, 5.06, 2.34], "Y90": [11.61, 2.41, 4.64], "Y93": [11.45, -0.21, 2.24], "Y97": [8.48, 11.93, 4.89], "Au105": [2.8, 3.88, 3.74]}}, {"charge": "0", "unpaired_electrons": 0, "carriers": "on or beside the defect", "lowest_of_the_charges_tried_at_fermi_levels": "above 1.02 eV and below 2.12 eV", "formation_energy_in_r2scan_ev": 9.94, "bonds_of_the_added_Au": "O at 1.98, O at 1.99, O at 2.00, O at 2.04 Å", "unpaired_electrons_tried_in_either_method": [0, 2], "starts": {"HSE06": 1, "r²SCAN": 20}, "largest_force_ev_per_angstrom": 0.039, "relaxed_positions_of_atoms_that_moved_over_0.15_angstrom": {"O2": [3.35, 0.07, 6.58], "O3": [8.28, 4.9, 6.34], "O9": [7.41, 13.44, 3.48], "O12": [4.99, 11.04, 3.87], "O14": [2.71, 2.73, 6.07], "O15": [9.36, 10.41, 6.31], "O20": [7.81, 2.95, 9.41], "O21": [9.18, 7.54, 5.94], "O22": [3.96, 9.51, 9.91], "O23": [5.76, 2.89, 5.93], "O24": [5.12, 3.22, 8.54], "O25": [3.89, 4.84, 2.12], "O26": [7.47, 2.7, 0.72], "O27": [10.97, 3.64, 6.48], "O28": [2.97, 8.98, 7.39], "O30": [8.08, 10.12, 3.75], "O32": [11.51, 6.35, 7.0], "O34": [3.73, 5.47, 5.0], "O35": [9.88, 6.93, 3.35], "O36": [2.04, 3.37, 9.31], "O40": [4.24, 2.26, 3.15], "O41": [-0.71, 4.15, 9.58], "O44": [7.19, 5.33, 11.83], "O45": [0.67, 5.02, 4.19], "O47": [2.74, 6.78, 9.91], "O48": [3.13, 0.61, 9.29], "O50": [6.64, 11.02, 0.56], "O52": [9.3, 4.2, 3.55], "O53": [10.1, 0.99, 3.7], "O54": [0.68, 0.62, 6.15], "O55": [8.71, 1.81, 6.8], "O57": [1.61, 4.08, 12.42], "O60": [4.21, 1.45, 0.36], "O61": [1.3, 1.98, 2.9], "O62": [2.76, 5.93, 7.41], "O63": [0.0, 1.29, 9.09], "Y64": [9.41, 3.77, 7.93], "Y65": [6.17, 9.55, 4.82], "Y67": [7.33, 3.8, 4.66], "Y68": [0.48, 2.7, 10.82], "Y73": [5.77, 3.94, 1.38], "Y74": [1.02, 5.5, 8.72], "Y76": [5.1, 0.4, 2.05], "Y80": [4.47, 10.66, 8.05], "Y81": [6.68, 1.88, 7.71], "Y82": [10.5, 11.97, 7.4], "Y83": [4.15, 4.35, 6.73], "Y86": [8.89, 4.45, -0.39], "Y87": [1.89, 1.54, 7.76], "Y88": [1.89, 6.6, 5.48], "Y90": [12.26, 2.82, 5.02], "Y91": [4.33, 7.42, 8.35], "Y96": [3.89, 2.6, 10.13], "Y97": [8.43, 12.04, 4.84], "Y98": [7.54, 6.88, 7.23], "Y100": [9.06, 2.32, 2.25], "Y101": [10.16, 5.59, 5.3], "Y102": [4.46, 1.3, 5.14], "Au105": [2.71, 3.26, 2.32]}}, {"charge": "−1", "unpaired_electrons": 1, "carriers": "on or beside the defect", "formation_energy_in_r2scan_ev": 11.77, "correction_included_in_hse06_ev": 0.04, "bonds_of_the_added_Au": "O at 1.98, O at 2.00, O at 2.23 Å", "atoms_with_most_spin": [{"atom": "Au105", "spin": 0.46}, {"atom": "O40", "spin": 0.31, "from_the_added_atom_angstrom": 2.2, "bonds": "Au at 2.23, Y at 2.25, Y at 2.28, Y at 2.41 Å"}], "other_minima": [{"uncorrected_energy_over_this_in_hse06_ev": 0.22, "unpaired_electrons": 1}], "unpaired_electrons_tried_in_either_method": [1], "starts": {"HSE06": 2, "r²SCAN": 20}, "largest_force_ev_per_angstrom": 0.033, "relaxed_positions_of_atoms_that_moved_over_0.15_angstrom": {"O2": [3.42, 0.05, 6.47], "O3": [8.22, 4.89, 6.35], "O8": [3.01, 8.15, 4.21], "O9": [7.53, 13.51, 3.6], "O12": [5.02, 11.09, 3.77], "O14": [2.69, 2.62, 5.75], "O15": [9.39, 10.4, 6.31], "O17": [6.43, 7.7, 3.9], "O20": [7.82, 2.95, 9.44], "O21": [9.18, 7.53, 5.98], "O23": [5.68, 2.91, 5.98], "O25": [3.79, 4.94, 2.16], "O26": [7.48, 2.74, 0.77], "O27": [10.81, 3.59, 6.32], "O30": [8.12, 10.19, 3.76], "O32": [11.47, 6.25, 7.06], "O34": [3.69, 5.49, 5.07], "O35": [9.82, 6.99, 3.36], "O36": [2.34, 3.48, 8.4], "O40": [4.68, 2.38, 2.98], "O41": [-0.73, 4.09, 9.54], "O42": [10.42, 3.64, 1.0], "O44": [7.21, 5.37, 11.83], "O45": [0.59, 5.09, 4.15], "O48": [3.15, 0.7, 9.22], "O50": [6.67, 11.07, 0.53], "O51": [6.38, 5.11, 3.13], "O52": [9.18, 4.35, 3.48], "O53": [10.21, 1.15, 3.78], "O54": [0.65, 0.53, 6.08], "O55": [8.72, 1.75, 6.91], "O61": [1.27, 1.97, 2.84], "O62": [2.73, 6.11, 7.42], "O63": [0.11, 1.3, 9.03], "Y64": [9.41, 3.75, 7.91], "Y65": [6.2, 9.64, 4.79], "Y67": [7.2, 3.87, 4.68], "Y73": [5.68, 3.92, 1.43], "Y75": [7.76, 10.29, 7.84], "Y79": [7.62, 0.91, 10.77], "Y80": [4.5, 10.72, 8.02], "Y81": [6.64, 1.9, 7.73], "Y82": [10.55, 11.92, 7.45], "Y83": [3.95, 4.29, 6.85], "Y86": [8.88, 4.48, -0.37], "Y87": [1.97, 1.5, 7.58], "Y88": [1.83, 6.58, 5.48], "Y90": [12.09, 2.62, 4.93], "Y97": [8.5, 12.09, 4.9], "Y98": [7.52, 6.88, 7.25], "Y100": [9.07, 2.4, 2.3], "Y101": [10.12, 5.56, 5.33], "Y102": [4.46, 1.37, 5.02], "Au105": [2.7, 3.3, 2.55]}}, {"charge": "−2", "unpaired_electrons": 0, "carriers": "on or beside the defect", "lowest_of_the_charges_tried_at_fermi_levels": "above 2.12 eV", "formation_energy_in_r2scan_ev": 12.74, "correction_included_in_hse06_ev": 0.28, "bonds_of_the_added_Au": "O at 2.01, O at 2.04, Y at 3.23 Å", "other_minima": [{"uncorrected_energy_over_this_in_hse06_ev": 0.25, "unpaired_electrons": 0}], "unpaired_electrons_tried_in_either_method": [0, 2], "starts": {"HSE06": 2, "r²SCAN": 14}, "largest_force_ev_per_angstrom": 0.045, "relaxed_positions_of_atoms_that_moved_over_0.15_angstrom": {"O1": [4.05, 7.4, 1.55], "O3": [8.27, 4.95, 6.41], "O4": [3.88, 10.14, 1.05], "O5": [9.08, -0.04, 9.29], "O7": [9.57, 0.67, 0.67], "O8": [2.99, 8.17, 4.22], "O9": [7.64, 13.59, 3.69], "O10": [1.31, 9.52, 11.15], "O12": [4.99, 10.97, 3.83], "O14": [2.79, 2.67, 5.71], "O15": [9.4, 10.44, 6.37], "O17": [6.28, 7.59, 3.85], "O20": [7.79, 2.96, 9.47], "O21": [9.13, 7.63, 6.0], "O22": [4.03, 9.62, 9.71], "O23": [5.72, 2.95, 6.01], "O25": [3.61, 4.71, 2.21], "O26": [7.62, 2.89, 0.84], "O27": [11.09, 3.79, 6.73], "O28": [3.03, 9.01, 7.21], "O32": [11.46, 6.48, 7.07], "O33": [6.22, 7.44, 9.7], "O34": [3.63, 5.59, 5.24], "O35": [9.68, 6.95, 3.42], "O36": [2.4, 3.47, 8.32], "O37": [0.92, 0.74, 0.27], "O38": [7.2, 8.5, 0.96], "O40": [4.83, 2.11, 2.99], "O41": [-0.81, 3.98, 9.62], "O42": [10.4, 3.77, 1.06], "O44": [7.19, 5.6, 11.75], "O45": [0.61, 5.27, 4.35], "O47": [3.49, 7.12, 10.26], "O48": [3.22, 0.7, 9.15], "O49": [0.38, 7.15, 9.7], "O50": [6.94, 11.44, 0.75], "O51": [6.36, 5.01, 3.09], "O52": [9.41, 4.21, 3.74], "O53": [9.83, 0.54, 3.51], "O54": [0.6, 0.68, 6.02], "O55": [8.72, 1.81, 6.87], "O56": [0.28, 9.98, 8.39], "O57": [1.86, 4.07, 10.84], "O60": [4.14, 1.45, 0.29], "O61": [0.52, 2.22, 2.89], "O62": [2.68, 6.21, 7.69], "O63": [0.17, 1.26, 9.08], "Y64": [9.32, 3.77, 7.99], "Y66": [4.49, 6.38, 3.51], "Y67": [7.29, 3.9, 4.72], "Y68": [0.32, 2.6, 10.93], "Y69": [7.65, 6.74, 2.28], "Y72": [1.92, 8.58, 9.25], "Y73": [5.53, 3.62, 1.58], "Y74": [0.92, 5.17, 8.65], "Y75": [7.77, 10.31, 7.9], "Y76": [5.04, 0.22, 1.95], "Y77": [10.61, 8.43, 7.51], "Y79": [7.77, 1.02, 10.81], "Y80": [4.55, 10.75, 7.92], "Y81": [6.62, 1.92, 7.77], "Y82": [10.55, 12.02, 7.42], "Y84": [-0.43, 5.36, 2.33], "Y85": [9.96, 8.96, 4.33], "Y86": [8.85, 4.54, -0.28], "Y87": [1.98, 1.5, 7.55], "Y88": [1.86, 6.79, 5.65], "Y90": [12.23, 3.05, 5.05], "Y95": [11.0, 11.03, 10.41], "Y97": [8.38, 12.0, 4.9], "Y98": [7.56, 6.89, 7.39], "Y99": [4.99, 8.51, -0.07], "Y100": [9.2, 2.37, 2.39], "Y101": [10.11, 5.71, 5.42], "Y102": [4.55, 1.37, 4.98], "Y103": [2.91, -0.34, 11.09], "Y104": [8.61, 10.29, 1.51], "Au105": [2.12, 3.38, 2.41]}}]}